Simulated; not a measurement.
{"formula": "Ti4Cu2O", "space_group": "Fd-3m", "property": "core-level shift in X-ray photoemission", "of": {"line": "Cu 2p", "reference": "copper, in space group 225"}, "method": {"name": "r²SCAN without spin–orbit coupling, with a core electron lifted to the Fermi level on one atom in a supercell of 28 atoms, and the valence electrons relaxed (ΔSCF). Our own script subtracts the reference crystal's result", "program": "VASP 6.6.1", "known_error": "Our only tests on magnets were ten lines of Fe, Co, Ni, NiO, Co₃Sn₂S₂, CuBi₂O₄ and VN (to which r²SCAN gives moments), of which divalent Cu's lay 1.5 eV below the measured one, and the others from 0.7 below to 0.4 above, while in ionic oxides without moments most lines were about 1 eV too high."}, "notes": ["A positive shift is a higher binding energy than the reference's. The initial-state part is from the level's depth in the ground state, and the screening part is positive where the hole is screened less well than in the reference. Satellites, vibrations and surfaces are left out.", "The level's depth is from the crystal's own cell, and the screening part from two runs of the supercell with the same settings, with the hole and without. There the hole's atom is a species of its own, and the others may have softer PAW files.", "The reference was calculated at its measured structure.", "The remaining notes are on the crystal's structure and ground state.", "r²SCAN can give a metal moments that are too large, or that the real one lacks, and can choose the wrong order."], "caution": "The crystal's structure or ground state is in some doubt; see the notes after the results.", "values": {"binding_energy_from_the_fermi_level_eV": 933.42, "binding_energy_shift_eV": 0.72, "initial_state_part_eV": 1.23, "screening_part_eV": -0.51, "counted_from": "the Fermi level", "reference_counted_from": "the Fermi level"}, "structure": {"origin_choice": 2, "cell": {"a": 11.39}, "sites": [["Ti", "16c", 0, 0, 0], ["Ti", "48f", 0.4417, 0.125, 0.125], ["Cu", "32e", 0.2089, 0.2089, 0.2089], ["O", "16d", 0.5, 0.5, 0.5]], "relaxed_in": "r²SCAN", "starting_structure": "a measured one from the Crystallography Open Database"}, "ground_state": {"method": "r²SCAN", "program": "our DFT code", "energy_above_hull_meV_per_atom": 0, "magnetic_order": "ferromagnetic", "kind_of_order_is_decided_in_this_method": false}, "notes_on_the_results": {"notes": ["The spins were started in the crystal's ferromagnetic order. The reference, copper, is calculated with no moments allowed, so any shift includes what the moments themselves do.", "The remaining notes are on the crystal's structure and ground state.", "The magnetic order is undecided, since the lowest states are too close to rank with confidence."]}, "run_times": {"this_property": ["VASP, r²SCAN ground state with its core levels, 2 runs: 18 s (1 atom, 26×26×26 k-mesh) and 19 min (28 atoms, 6×6×6 k-mesh, spin-polarised) on 16 vCPUs (AMD EPYC).", "VASP, r²SCAN ΔSCF core-level binding energy from a ground state and a core-hole run, 2 runs (4×4×4 k-mesh): 3.9 min (27 atoms) and 13 min (28 atoms, spin-polarised) on 16 vCPUs.", "Together these used 9.5 vCPU-hours.", "Its runs, timed or not, include those on its reference."]}}